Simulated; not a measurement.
{"formula": "Rb2AgTaS4", "space_group": "Fddd", "property": "Seebeck coefficient against doping and temperature", "of": {"carriers": "electrons"}, "method": {"name": "Boltzmann equation at a constant relaxation time, on r²SCAN's bands with spin–orbit coupling and without rVV10", "program": "The DFT code and BoltzTraP2 26.3.1", "known_error": "In our only tests with gaps over 1 eV in r²SCAN, on three oxides and TiCoSb, whose gaps reach 2.2 eV, it fell short of all 14 measured coefficients, typically by a third. Our checks add no k-points between the lines that a note describes, so a value can occasionally be off by several times what they show, above all where many bands cross near an edge, as in a supercell."}, "notes": ["Each mass is that of one parabolic band with as many electrons and the same conductivity or Seebeck coefficient.", "The values without an axis are for grains of all orientations side by side.", "While one sign of carrier conducts, the coefficient depends on how the relaxation time changes with energy, and not on its length. The second set of values has scattering in proportion to the density of states, which in doped crystals missed measurements by more, nearly always falling short, and sometimes had the wrong sign.", "Doping only moves the Fermi level in the static crystal's bands, which is crude at 10²¹ per cm³. Phonon drag and polarons are left out, and whether the crystal can be so doped or so heated isn't calculated.", "The remaining notes are on the crystal's structure and ground state.", "r²SCAN+rVV10 puts Cu's and Ag's filled d levels too high, so such a compound's gap is typically 0.6 to 1.1 eV too narrow, and can close."], "caution": "Some of these results are doubtful; see the notes after them.", "values": {"net_doping_per_cm3": [1e+18, 1e+19, 1e+20, 1e+21], "seebeck_coefficient_microvolt_per_K": {"300 K": [-694, -496, -301, -117], "600 K": [-757, -559, -360, -162], "900 K": [-790, -591, -393, -194]}, "seebeck_coefficient_with_scattering_by_density_of_states_microvolt_per_K": {"300 K": [-613, -415, -224, -79], "600 K": [-717, -519, -322, -138], "900 K": [-768, -570, -372, -180]}, "seebeck_coefficient_by_axis_microvolt_per_K": {"a": {"300 K": [-712, -514, -318, -124], "600 K": [-761, -562, -364, -162], "900 K": [-789, -590, -392, -192]}, "b": {"300 K": [-686, -488, -296, -130], "600 K": [-777, -578, -381, -190], "900 K": [-818, -619, -421, -225]}, "c": {"300 K": [-663, -465, -269, -86], "600 K": [-729, -530, -332, -134], "900 K": [-760, -562, -363, -164]}}, "conductivity_over_relaxation_time_1e18_per_ohm_m_s": {"300 K": [0.008, 0.079, 0.77, 6.2], "600 K": [0.0051, 0.05, 0.5, 4.3], "900 K": [0.0037, 0.037, 0.37, 3.3]}, "conductivity_over_relaxation_time_by_axis_1e18_per_ohm_m_s": {"a": {"300 K": [0.013, 0.13, 1.3, 12], "600 K": [0.0092, 0.092, 0.91, 8.0], "900 K": [0.0068, 0.068, 0.67, 6.1]}, "b": {"300 K": [0.0041, 0.041, 0.39, 3.0], "600 K": [0.0028, 0.028, 0.27, 2.5], "900 K": [0.0023, 0.023, 0.23, 2.1]}, "c": {"300 K": [0.0064, 0.063, 0.6, 3.9], "600 K": [0.0032, 0.032, 0.31, 2.4], "900 K": [0.002, 0.02, 0.2, 1.7]}}, "fermi_level_above_the_conduction_band_bottom_eV": {"300 K": [-0.15, -0.09, -0.02, 0.05], "600 K": [-0.36, -0.24, -0.12, 0.02], "900 K": [-0.58, -0.4, -0.22, -0.03]}, "conductivity_mass_in_electron_masses": {"300 K": [3.5, 3.5, 3.7, 4.6], "600 K": [5.6, 5.6, 5.7, 6.5], "900 K": [7.6, 7.6, 7.7, 8.5]}, "seebeck_mass_in_electron_masses": {"300 K": [4.7, 4.8, 4.8, 4.4], "600 K": [3.9, 3.8, 3.8, 3.4], "900 K": [3.3, 3.3, 3.3, 3.0]}, "highest_power_factor_over_relaxation_time_1e10_W_per_m_K2_s": {"300 K": 10, "600 K": 12, "900 K": 12}, "doping_at_that_power_factor_per_cm3": {"300 K": 5e+20, "600 K": 7e+20, "900 K": 1e+21}, "seebeck_coefficient_at_that_power_factor_microvolt_per_K": {"300 K": -178, "600 K": -192, "900 K": -194}, "gap_of_these_bands_eV": 2.81}, "structure": {"origin_choice": 2, "cell": {"a": 5.923, "b": 13.451, "c": 23.282}, "sites": [["Rb", "16g", 0.125, 0.125, 0.4443], ["Ag", "8a", 0.125, 0.125, 0.125], ["Ta", "8b", 0.125, 0.125, 0.625], ["S", "32h", 0.09, 0.274, 0.9322]], "relaxed_in": "r²SCAN+rVV10", "starting_structure": "a measured one from the Crystallography Open Database"}, "ground_state": {"method": "r²SCAN+rVV10", "program": "dft", "energy_above_hull_meV_per_atom": 0, "magnetic_order": "none"}, "notes_on_the_results": {"notes": ["The bands have a gap of 2.81 eV, against a gap of 2.83 eV without spin–orbit coupling.", "Within 0.3 eV of their bottom, the conduction bands have minima at a point near k = (0.47, 0, 0) (2 valleys), at Γ (one valley, 0.03 eV higher), at the zone-boundary point k = (0, 0, 1) (one valley, 0.06 eV higher), at the zone-boundary point k = (0, 1, 0) (one valley, 0.10 eV higher) and further off at other points. Here k is in the reciprocal axes of the conventional cell. Valleys with a barrier of under 15 meV between them count as one. Where two bands cross, the interpolation can make the crossing look like a valley.", "The sums count the calculated bands' states within 1.2 eV of the band edges, with BoltzTraP2's limit on the Fermi function's argument (fd._FD_XMAX) set to 60. For the second set, our script finds the mean squared velocity at each energy in bins of 0.005 meV, on up to eight randomly shifted k-meshes.", "BoltzTraP2 interpolated the bands from 455 k-points that symmetry leaves distinct, and misses further points near the edges by about 1 meV. The crystal's lattice planes lie up to 11.6 Å apart, so each k-point near a band edge was put on a line of 16 across the zone, at right angles to those planes. As a check, the sums were repeated with lines of half as many, and with a Fourier series that is smoother from one line to the next, each time with other random shifts. That changes the given tables of Seebeck coefficients and conductivities by 2% or less, with a coefficient's size taken as at least 86 μV/K and at most 500.", "The highest power factor is sought among the dopings of 10¹⁷ to 10²¹ per cm³ that give the coefficient the carriers' own sign, and leave the Fermi level within 0.5 eV of the gap. At 900 K it is still rising at one of those limits."]}, "run_times": {"this_property": ["r²SCAN single point, 2 runs (16 atoms): 15 s (20 k-points) and 28 s (120 k-points) on 4 vCPUs (AMD EPYC).", "r²SCAN single point with band energies, 3 runs (16 atoms, 20 k-points): from 8 s (bands at 46 k-points) to 14 s (bands at 36 k-points) on 16 vCPUs, summing to 33 s.", "r²SCAN+SOC single point with band energies, 2 runs (16 atoms, 20 k-points): 23 s (bands at 32 k-points) and 1.7 min (bands at 102 k-points) on 16 vCPUs (AMD EPYC).", "r²SCAN+SOC single point with band energies, 2 runs (16 atoms, 20 k-points): 1.9 min (bands at 178 k-points) and 2.5 min (bands at 177 k-points) on 16 vCPUs (Intel Xeon).", "BoltzTraP2, band interpolation and Boltzmann transport, 3 runs (16 atoms, 17 bands): from 17 s (253 irreducible k-points) to 34 s (455 irreducible k-points) on 4 vCPUs (AMD EPYC), summing to 71 s.", "BoltzTraP2, band interpolation and search for valleys (16 atoms, 17 bands, 106 irreducible k-points): 2 s on 4 vCPUs (AMD EPYC).", "Together these used 2.0 vCPU-hours."]}}